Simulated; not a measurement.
{"formula": "CuNO3", "space_group": "R-3c", "property": "elastic stiffness", "method": {"name": "r²SCAN, from the stresses under strains of about 1% with the atoms relaxed, at 0 K", "program": "dft", "known_error": "In our tests of r²SCAN on semiconductors and insulators without moments, the bulk modulus was typically 6% from the measured one (167 crystals), and the shear modulus 4%, mostly too high (57)."}, "notes": ["The constants are the independent ones, in Voigt's notation, with x along a and y in the plane of a and b.", "The first three moduli are a polycrystal's, as Hill's means of Reuss's and Voigt's bounds, and they give the sound speeds and the Debye temperature. The hydrostatic bulk modulus is a single crystal's, in the limit of zero pressure. The minimum conductivity is Cahill's estimate of what vibrations alone would carry in the same solid fully disordered, at high temperature, and isn't the crystal's.", "An elastically stable crystal can still have unstable vibrations.", "The remaining notes are on the crystal's structure and ground state.", "r²SCAN binds monovalent Cu in oxides too weakly against divalent Cu and the metal, by about 0.1 eV for each Cu atom in our test against measurement. So it makes Cu₂O unstable against CuO and Cu, though the real one is stable.", "r²SCAN puts Cu's and Ag's filled d levels too high, so such a compound's gap is typically 0.8 to 1.5 eV too narrow, and can close."], "structure": {"cell": {"a": 4.684, "c": 15.66}, "sites": [["Cu", "6b", 0, 0, 0], ["N", "6a", 0, 0, 0.25], ["O", "18e", 0.2713, 0, 0.25]], "relaxed_in": "r²SCAN", "starting_structure": "a calculated one from the Open Quantum Materials Database"}, "values": {"bulk_modulus_GPa": 78.0, "shear_modulus_GPa": 21.2, "young_modulus_GPa": 58.3, "poisson_ratio": 0.38, "elastically_stable": true, "elastic_constants_GPa": {"C11": 130, "C12": 80.6, "C13": 52.8, "C33": 93.2, "C44": 15.6, "C14": -2.4}, "density_g_per_cm3": 4.2, "hydrostatic_bulk_modulus_GPa": 75.6, "bulk_modulus_bounds_GPa": [75.6, 80.5], "shear_modulus_bounds_GPa": [20.2, 22.2], "universal_anisotropy_index": 0.57, "bulk_over_shear_modulus": 3.68, "young_moduli_along_x_y_z_GPa": [72.9, 72.9, 66.7], "linear_compressibilities_along_x_y_z_per_TPa": [2.88, 2.88, 7.46], "longitudinal_sound_speed_km_per_s": 5.03, "transverse_sound_speed_km_per_s": 2.24, "mean_sound_speed_km_per_s": 2.53, "debye_temperature_K": 351, "minimum_lattice_thermal_conductivity_W_per_m_K": 1.1}, "ground_state": {"method": "r²SCAN", "program": "dft", "energy_above_hull_meV_per_atom": 164, "magnetic_order": "none"}, "run_times": {"this_property": ["r²SCAN relaxation in a fixed cell for the elastic constants, 4 runs (10 atoms, 675 k-points): from 13 s (4 steps) to 19 s (6 steps) on 16 vCPUs (AMD EPYC), summing to 62 s."]}}